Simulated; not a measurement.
{"formula": "VNiRhGa", "space_group": "I-4m2", "property": "relaxed structure and formation energy", "method": {"name": "r²SCAN", "program": "dft", "known_error": "On magnetic metals in our tests, it missed measured formation enthalpies by 0.08 eV per atom and volumes by 2% on average. Its competing phases and elements may have used any of our builds. Put on one zero, their energies agreed within 0.13 meV per atom in nine of ten, but about one magnetic run in fifty ended in another state."}, "notes": ["A learned potential took the relaxation's first steps, and DFT finished it. No distortion of lower symmetry was looked for, except any that an order of spins or orbitals brings, so the crystal may be unstable against one.", "The hull is built from a list of measured and predicted phases of these elements, in the same method. Most of those were relaxed by a learned potential and then loosely by DFT, which in a few left the potential's cell as it was.", "In our tests the cohesive energies of 22 transition metals missed by 0.4 eV per atom on average, and a compound carries its elements' errors in proportion.", "The states at the Fermi level are averaged over about 0.1 eV.", "Our list of phases has no other structure of this formula, so none was compared.", "r²SCAN can give a metal moments that are too large, or that the real one lacks, and can choose the wrong order."], "structure": {"cell": {"a": 3.81, "c": 7.029}, "sites": [["V", "2a", 0, 0, 0], ["Ni", "2c", 0, 0.5, 0.25], ["Rh", "2d", 0, 0.5, 0.75], ["Ga", "2b", 0, 0, 0.5]], "relaxed_in": "r²SCAN", "before_relaxation": {"source": "a calculated one from the Alexandria database", "space_group": "I-4m2", "cell": {"a": 3.841, "c": 7.126}, "sites": [["V", "2a", 0, 0, 0], ["Ni", "2c", 0, 0.5, 0.25], ["Rh", "2d", 0, 0.5, 0.75], ["Ga", "2b", 0, 0, 0.5]]}}, "values": {"formation_energy_eV_per_atom": -0.471, "energy_above_hull_meV_per_atom": 4, "cohesive_energy_eV_per_atom": 4.87, "band_gap_eV": 0.0, "states_at_fermi_level_per_eV_per_atom": 0.36, "unenhanced_sommerfeld_coefficient_mJ_per_K2_per_mol_of_atoms": 0.86, "density_g_per_cm3": 9.19, "volume_Å3_per_atom": 12.75, "magnetic_order": "ferromagnetic", "kind_of_order_is_decided_in_this_method": true, "net_moment_μB_per_formula_unit": 1.02, "dimensions_of_bonding": 3, "is_polar": false, "nearest_neighbours_Å": {"Ni–Ga": 2.59, "V–Ni": 2.59, "V–Rh": 2.59}, "neighbours": {"V": "4 Ni at 2.59 Å, 4 Rh at 2.59 Å and 4 Ga at 2.69 Å [cuboctahedron]", "Ni": "4 V at 2.59 Å, 4 Ga at 2.59 Å and 4 Rh at 2.69 Å [cuboctahedron]", "Rh": "4 V at 2.59 Å, 4 Ga at 2.59 Å and 4 Ni at 2.69 Å [cuboctahedron]", "Ga": "4 Ni at 2.59 Å, 4 Rh at 2.59 Å and 4 V at 2.69 Å [cuboctahedron]"}, "shortest_distances_of_other_pairs_Å": {"V–V": 3.81, "Ni–Ni": 3.81, "Rh–Rh": 3.81, "Ga–Ga": 3.81}, "lowest_mixture_of_other_formulas": [{"formula": "RhGa", "space_group": "Pm-3m", "share_of_atoms": 0.375, "formation_energy_eV_per_atom": -0.727, "structure_is_from": "the Materials Project"}, {"formula": "VNi2", "space_group": "Immm", "share_of_atoms": 0.375, "formation_energy_eV_per_atom": -0.226, "structure_is_from": "the Materials Project"}, {"formula": "V5RhGa2", "space_group": "P-4m2", "share_of_atoms": 0.167, "formation_energy_eV_per_atom": -0.398, "structure_is_by_analogy": true}, {"formula": "Rh2VGa", "space_group": "I4/mmm", "share_of_atoms": 0.083, "formation_energy_eV_per_atom": -0.622, "structure_is_from": "OQMD"}], "energy_above_that_mixture_meV_per_atom": 4}, "notes_on_the_results": {"notes": ["The formation energy is relative to bcc V, ferromagnetic fcc Ni, fcc Rh and α-Ga."]}, "run_times": {"relaxation_and_ground_state": ["The learned potential PET-OMat, first guess at the structure, which DFT may not use (4 atoms): 11 s on 4 vCPUs (AMD EPYC).", "r²SCAN single point, 9 runs: from 7 s (4 atoms, 600 k-points, light settings) to 29 s (8 atoms, 300 k-points, spin-polarised, light settings) on 4 vCPUs (AMD EPYC), summing to 2.5 min.", "r²SCAN single point, 7 runs (spin-polarised): from 14 s (16 atoms, 150 k-points, light settings) to 1.8 min (16 atoms, 1,200 k-points) on 16 vCPUs (AMD EPYC), summing to 4.8 min.", "r²SCAN relaxation (4 atoms, 800 k-points, spin-polarised, 6 steps): 24 s on 4 vCPUs (AMD EPYC).", "r²SCAN relaxation, 5 runs (spin-polarised): from 20 s (8 atoms, 400 k-points, 5 steps) to 34 s (16 atoms, 216 k-points, 5 steps) on 16 vCPUs (AMD EPYC), summing to 2.2 min.", "r²SCAN single point with band energies (4 atoms, 4,800 k-points, bands at 336 k-points, spin-polarised): 22 s on 16 vCPUs (AMD EPYC).", "Together these used 2.2 vCPU-hours."]}}